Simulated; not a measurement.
{"formula": "Nb5Ni4P4", "space_group": "I4/m", "property": "plasma frequency and Fermi velocity", "method": {"name": "r²SCAN", "program": "The DFT code and BoltzTraP2 26.3.1", "known_error": "In our tests on 28 metals, its plasma frequencies missed the measured ones by 13% in the median and were mostly too high, most of all in the magnets Fe and FeSn, at 1.7 and 2.6 times the measured."}, "notes": ["BoltzTraP2 interpolated the bands from 1311 irreducible k-points. The sums over the Fermi surface are at 300 K, without spin–orbit coupling. The plasma frequency is Drude's, unscreened. All electrons are taken to have one mean free path λ, which isn't calculated. Correlations that make electrons heavier are left out."], "structure": {"cell": {"a": 9.93, "c": 3.511}, "sites": [["Nb", "2a", 0, 0, 0], ["Nb", "8h", 0.3054, 0.3689, 0], ["Ni", "8h", 0.1097, 0.5845, 0], ["P", "8h", 0.0551, 0.2607, 0]], "relaxed_in": "r²SCAN", "starting_structure": "a calculated one from the Materials Project"}, "values": {"plasma_frequency_eV": 2.41, "rms_fermi_velocity_1e5_m_per_s": 2.69, "resistivity_times_mean_free_path_1e-16_ohm_m2": 23.7, "lowest_plasma_frequency_eV": 2.31, "highest_plasma_frequency_eV": 2.61, "resistivity_times_mean_free_path_along_best_axis_1e-16_ohm_m2": 20.9, "resistivity_times_mean_free_path_along_worst_axis_1e-16_ohm_m2": 25.4}, "ground_state": {"method": "r²SCAN", "program": "dft", "energy_above_hull_meV_per_atom": 0, "magnetic_order": "none"}, "notes_on_the_results": {"notes": ["The plasma frequency is 2.31 eV in the ab plane and 2.61 along c, with a root mean square of 2.41.", "The resistivity times λ is 25.4 × 10⁻¹⁶ Ω m² in the ab plane and 20.9 along c, with a harmonic mean of 23.7."]}, "run_times": {"this_property": ["r²SCAN single point with band energies, 8 runs (13 atoms, 324 k-points): from 9 s (bands at 96 k-points) to 21 s (bands at 656 k-points) on 16 vCPUs (AMD EPYC), summing to 2.1 min.", "BoltzTraP2, band interpolation and Boltzmann transport, 4 runs (13 atoms, 8 bands): from 4 s (96 irreducible k-points) to 13 s (1,311 irreducible k-points) on 4 vCPUs (AMD EPYC), summing to 25 s.", "Together these used 36 vCPU-minutes."]}}